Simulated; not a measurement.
{"formula": "Y5P4Se", "space_group": "C2/m", "property": "optical response and colour of a metal", "method": {"name": "r²SCAN", "program": "dft", "known_error": "In our tests on 21 metals, its reflectance near 633 nm missed the measured one by 4 percentage points in the median, but by 19 to 28 in copper, TiN and AuAl₂, and in an earlier test by 38 in VN."}, "notes": ["The spectrum is that of independent particles, without local fields or spin–orbit coupling. The free electrons' damping isn't calculated, but taken as 0.1 eV. The transitions between bands are smeared by 0.1 eV, and their lifetimes, which would smooth peaks and dips, are left out.", "A reflectance is a flat surface's at normal incidence, and the colour is that of its mirror reflection in daylight. They and ε are means over polarisations. The film is free-standing and has that mean ε, and the sunlight is AM1.5G. The sphere is far smaller than the wavelength, and a value for a range is a mean over photon energy.", "The lowest plasmon is taken as the first energy at which ε₁ rises through zero with an ε₂ under 2, or under 5 if that zero is sharp. The strongest peak of energy loss can lie far higher."], "structure": {"cell": {"a": 13.358, "b": 4.027, "c": 9.868, "beta": 119.52}, "sites": [["Y", "2a", 0, 0, 0], ["Y", "4i", 0.2039, 0, 0.8089], ["Y", "4i", 0.3945, 0, 0.6067], ["P", "4i", 0.2024, 0, 0.3001], ["P", "4i", 0.4018, 0, 0.103], ["Se", "2c", 0, 0, 0.5]], "relaxed_in": "r²SCAN", "starting_structure": "a guess, made by putting other elements into another crystal's structure, and relaxing or resizing it with learned potentials"}, "values": {"unscreened_plasma_energy_of_free_electrons_eV": 3.61, "least_unscreened_plasma_energy_over_polarisations_eV": 3.48, "polarisation_of_plasmon_and_onset": "none, as they are those of the mean ε", "lowest_plasmon_eV": 1.14, "interband_onset_eV": null, "width_of_clear_window_above_plasmon_eV": 0.52, "reflectance_percent": {"450 nm": 34, "550 nm": 33, "633 nm": 31, "650 nm": 31}, "permittivity_at_633_nm": {"ε1": 10, "ε2": 5.7}, "interband_ε2": {"0.5 eV": 1.1, "0.75 eV": 0.34, "1 eV": 0.15, "1.25 eV": 0.14, "1.5 eV": 0.27, "2 eV": 5.6, "3 eV": 8.7, "5 eV": 8.4}, "colour_CIELAB": {"L*": 64, "a*": -1, "b*": -2, "C*": 2}, "sunlight_absorbed_by_an_opaque_piece_percent": 64, "daylight_through_a_10_nm_film_percent": 47, "width_of_hyperbolic_range_eV": 0.0, "absorption_of_a_small_sphere_in_water_um2_per_um3": {"400 to 700 nm": 9.6, "700 to 1350 nm": 11}, "mean_interband_ε2_from_800_to_2500_nm": 0.3}, "ground_state": {"method": "r²SCAN", "program": "dft", "energy_above_hull_meV_per_atom": 0, "magnetic_order": "none"}, "notes_on_the_results": {"notes": ["The free electrons' plasma energy is 3.61 eV (3.7 along b, 3.6 nearly perpendicular to the bc plane and 3.5 at 7° from c). With the transitions between bands, the lowest plasmon lies at 1.14 eV, where the mean ε₁ rises through zero and ε₂, with the free electrons' part, is 1.0.", "Up to 8 eV, the mean ε₂ of the transitions between bands has a local peak of 8.9 at 4.6 eV. It is already over 1 at 0.3 eV, the lowest energy that is looked at, so no onset is given. But it falls under 1 higher up. Counting only energies below 5 eV, it stays there longest from 0.52 eV, and that stretch ends at 1.66 eV. It stays under 1 from the plasmon up to 1.66 eV, which is a clear window of 0.52 eV.", "Between 0.5 and 5 eV, a small sphere of it in water absorbs with its most prominent peak at 1.00 eV, where its cross-section for each volume is 74 μm² per μm³ and ε is −3.5 + 1.3i for the polarisation that absorbs most. The sphere's plasmon needs ε₁ near −3.5 and a small ε₂.", "From 6.37 eV to 6.48 eV, ε₁ is negative for one polarisation and positive for another. But to count as hyperbolic it has to be larger in size than ε₂ in both, and no such range is 0.05 eV wide. Within that stretch it comes nearest at 6.42 eV, where ε is −0.21 + 7.9i at 57° from c and 0.22 + 8.0i at 27° from a.", "The remaining notes are on the crystal's structure and ground state.", "An estimate puts this formula's other structure higher. It rests on a stored DFT result in the DFT code's r²SCAN+rVV10, shifted by a fit to the scale of the DFT code's r²SCAN. Only the shift depends on a structure that a learned potential relaxed."]}, "run_times": {"this_property": ["r²SCAN single point with independent-particle optics (10 atoms, 288 k-points, 137 bands, k·p interpolation between the k-points): 48 s on 16 vCPUs (AMD EPYC)."]}}